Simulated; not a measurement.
{"formula": "YMnInS3", "space_group": "Cmcm", "property": "magnetic ordering temperature, exchange couplings and magnons", "method": {"name": "r²SCAN linear response, with a classical Monte Carlo", "program": "The DFT code and UppASD 6.0.2", "known_error": "On insulators it came within a fifth of the measured ordering temperature for 10 of 16 in our first test, but within a quarter for only 3 of 11 in a second, where it gave 0.5 to 5 times the measured one."}, "notes": ["The spins are turned slightly, with all the electrons free to relax, and the energy is mapped on E = −Σ J e·e over pairs of unit vectors, so a positive J favours parallel spins.", "The magnons are from linear spin-wave theory without anisotropy.", "The response is on a k-mesh of 32 points, with 252 empty bands and a smearing of 0.05 eV.", "The Curie–Weiss temperature is much rougher than an ordering temperature, and can have the wrong sign where couplings compete.", "A coupling's neighbours are the number of such pairs that an atom of its first site has, on average.", "With the same couplings, quantum spins S would have mean-field and Curie–Weiss temperatures (S + 1)/S times as large as these classical ones.", "For Cr, Mn, Fe and Ni, r²SCAN's couplings are about 1.1 to 1.7 times too strong (judging by Alaei et al., arXiv:2504.15764). Classical spins order too low, which partly hides that in the temperature.", "The remaining notes are on the crystal's structure and ground state.", "r²SCAN can choose the wrong magnetic order, or give one to a crystal that really has none."], "caution": "Some of these results are doubtful; see the notes after them.", "structure": {"cell": {"a": 3.989, "b": 13.892, "c": 10.71}, "sites": [["Y", "4a", 0, 0, 0], ["Mn", "4c", 0, 0.4548, 0.25], ["In", "4c", 0, 0.7417, 0.25], ["S", "4c", 0, 0.0553, 0.25], ["S", "8f", 0, 0.3723, 0.0588]], "relaxed_in": "r²SCAN", "starting_structure": "a calculated one from the Open Quantum Materials Database"}, "values": {"neel_temperature_K": 108, "mean_field_temperature_K": 285, "curie_weiss_temperature_K": -375, "model_keeps_the_order": true, "magnon_bandwidth_meV": 35, "fastest_magnon_speed_km_per_s": 21, "slowest_magnon_speed_km_per_s": 0.89, "mean_spins_with_what_they_induce_μB": {"Mn": 4.88}, "chief_couplings": [{"pair": "Mn–Mn", "distance_Å": 3.99, "neighbours": 2, "spins": "opposed", "J_meV": -28.8}, {"pair": "Mn–Mn", "distance_Å": 5.5, "neighbours": 2, "spins": "parallel", "J_meV": -4.3}, {"pair": "Mn–Mn", "distance_Å": 6.79, "neighbours": 4, "spins": "opposed", "J_meV": -6.1}, {"pair": "Mn–Mn", "distance_Å": 7.23, "neighbours": 4, "spins": "half opposed", "J_meV": -0.47}, {"pair": "Mn–Mn", "distance_Å": 8.06, "neighbours": 4, "spins": "half opposed", "J_meV": -0.9}]}, "ground_state": {"method": "r²SCAN", "program": "dft", "energy_above_hull_meV_per_atom": 96, "magnetic_order": "antiferromagnetic"}, "notes_on_the_results": {"notes": ["In this calculation it is an insulator.", "All of one atom's couplings add up to: Mn +73.8 meV. In such a sum each counts as positive where it favours this order. The model fades them out between 7 and 14 Å, and each sum is of the faded ones, though the chief couplings are given whole. In the model, parallel spins lie 85 meV per spin above this order, with the structure held.", "This order isn't quite stable in the model, but cooling it in UppASD finds nothing that is lower by a thousandth of its energy.", "In one direction its order has next to no stiffness, since its layers or chains are hardly coupled or since couplings cancel, and a lone layer or chain of such spins never quite orders. So the Monte Carlo's figure is only an estimate: the temperature at which the order spreads across the finite sample that was simulated, or across one of its layers. Whether and where the real crystal orders would depend on its anisotropy and on quantum fluctuations, which are left out.", "The remaining notes are on the crystal's structure and ground state.", "Without a U, the gap in r²SCAN of a compound with moments on an open d shell can be several times too narrow."]}, "run_times": {"this_property": ["r²SCAN single point (24 atoms, 36 k-points, spin-polarised, light settings): 14 s on 16 vCPUs (AMD EPYC).", "r²SCAN single point with exchange couplings (24 atoms, 32 k-points, spin-polarised): 7.1 min on 16 vCPUs (AMD EPYC).", "UppASD, classical Heisenberg Monte Carlo temperature scan with the model's ground state and spin waves (4 spins and 156 couplings per cell, supercells of some thousands of spins): 32 s on 16 vCPUs (Intel Xeon).", "Together these used 2.1 vCPU-hours."]}}